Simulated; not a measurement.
{"formula": "C8H14CuN4O6", "space_group": "P2_1", "property": "electric field gradients and quadrupole couplings", "method": {"name": "r²SCAN+rVV10", "program": "dft", "known_error": "In our tests on 74 crystals, none a known magnet or with a U, 83 quadrupole couplings lay typically 10% from the measured ones, but small ones can be far off, and in four salts with nearly degenerate d orbitals Fe's Mössbauer splittings were mostly 1.6 to 3 times too large."}, "notes": ["The gradients are for atoms at rest. Vzz is the tensor's principal value of largest size. A coupling is the size of eQVzz/h, for the isotope's tabulated quadrupole moment Q (Stone, IAEA, INDC(NDS)-0833, 2021). A site's number counts its element's sites in the structure's order.", "The gradients are those of the magnetic state, whose order, uneven filling of the orbitals or slight distortion can give a site a gradient or an asymmetry that the structure's symmetry forbids. Where it makes a site's atoms differ, the largest is given. An NQR line leaves out the hyperfine field of that order, which would split it.", "Our tests had no ²H, and no ¹⁴N in a molecule. Where water or a CH₃, NH₃ or NH₄ group turns, a measured coupling is an average, and can be far smaller.", "The remaining notes are on the crystal's structure and ground state.", "r²SCAN binds monovalent Cu in oxides too weakly against divalent Cu and the metal, by about 0.1 eV for each Cu atom in our test against measurement. So it makes Cu₂O unstable against CuO and Cu, though the real one is stable.", "Without a U, the gap in r²SCAN+rVV10 of a compound with moments on an open d shell can be several times too narrow.", "r²SCAN+rVV10 can choose the wrong magnetic order, or give one to a crystal that really has none."], "caution": "The crystal's structure or ground state is in some doubt; see the notes after the results.", "values": {"sites": {"Cu": {"Vzz_1e21_V_per_m2": -8.99, "asymmetry": 0.55, "Vzz_axis": "at 88° to its shortest bond (to O)", "isotope": "63Cu", "quadrupole_coupling_size_MHz": 47.8, "highest_NQR_line_MHz": 25.1}, "C1": {"Vzz_1e21_V_per_m2": 3.88, "asymmetry": 0.49}, "C2": {"Vzz_1e21_V_per_m2": 3.86, "asymmetry": 0.37}, "C3": {"Vzz_1e21_V_per_m2": 2.43, "asymmetry": 0.59}, "C4": {"Vzz_1e21_V_per_m2": -1.07, "asymmetry": 0.73}, "C5": {"Vzz_1e21_V_per_m2": 2.55, "asymmetry": 0.37}, "C6": {"Vzz_1e21_V_per_m2": 3.9, "asymmetry": 0.49}, "C7": {"Vzz_1e21_V_per_m2": 0.78, "asymmetry": 0.75}, "C8": {"Vzz_1e21_V_per_m2": 3.94, "asymmetry": 0.31}, "O1": {"Vzz_1e21_V_per_m2": 10.0, "asymmetry": 0.7, "isotope": "17O", "quadrupole_coupling_size_MHz": 6.22, "highest_NQR_line_MHz": 1.73}, "O2": {"Vzz_1e21_V_per_m2": -14.1, "asymmetry": 0.24, "isotope": "17O", "quadrupole_coupling_size_MHz": 8.7, "highest_NQR_line_MHz": 2.58}, "O3": {"Vzz_1e21_V_per_m2": -14.2, "asymmetry": 0.39, "isotope": "17O", "quadrupole_coupling_size_MHz": 8.79, "highest_NQR_line_MHz": 2.56}, "O4": {"Vzz_1e21_V_per_m2": 10.0, "asymmetry": 0.71, "isotope": "17O", "quadrupole_coupling_size_MHz": 6.21, "highest_NQR_line_MHz": 1.72}, "O5": {"Vzz_1e21_V_per_m2": -12.9, "asymmetry": 0.34, "isotope": "17O", "quadrupole_coupling_size_MHz": 7.98, "highest_NQR_line_MHz": 2.34}, "O6": {"Vzz_1e21_V_per_m2": -14.5, "asymmetry": 0.41, "isotope": "17O", "quadrupole_coupling_size_MHz": 9.0, "highest_NQR_line_MHz": 2.62}, "N1": {"Vzz_1e21_V_per_m2": -5.59, "asymmetry": 0.63, "isotope": "14N", "quadrupole_coupling_size_MHz": 2.77, "highest_NQR_line_MHz": 2.51}, "N2": {"Vzz_1e21_V_per_m2": -6.11, "asymmetry": 0.32, "isotope": "14N", "quadrupole_coupling_size_MHz": 3.02, "highest_NQR_line_MHz": 2.51}, "N3": {"Vzz_1e21_V_per_m2": -5.45, "asymmetry": 0.41, "isotope": "14N", "quadrupole_coupling_size_MHz": 2.69, "highest_NQR_line_MHz": 2.3}, "N4": {"Vzz_1e21_V_per_m2": -5.84, "asymmetry": 0.52, "isotope": "14N", "quadrupole_coupling_size_MHz": 2.89, "highest_NQR_line_MHz": 2.54}, "H1": {"Vzz_1e21_V_per_m2": 2.55, "asymmetry": 0.05, "isotope": "2H", "quadrupole_coupling_size_MHz": 0.177, "highest_NQR_line_MHz": 0.135}, "H2": {"Vzz_1e21_V_per_m2": 3.21, "asymmetry": 0.1, "isotope": "2H", "quadrupole_coupling_size_MHz": 0.221, "highest_NQR_line_MHz": 0.171}, "H3": {"Vzz_1e21_V_per_m2": 3.08, "asymmetry": 0.19, "isotope": "2H", "quadrupole_coupling_size_MHz": 0.213, "highest_NQR_line_MHz": 0.17}, "H4": {"Vzz_1e21_V_per_m2": 2.63, "asymmetry": 0.04, "isotope": "2H", "quadrupole_coupling_size_MHz": 0.182, "highest_NQR_line_MHz": 0.138}, "H5": {"Vzz_1e21_V_per_m2": 3.13, "asymmetry": 0.11, "isotope": "2H", "quadrupole_coupling_size_MHz": 0.216, "highest_NQR_line_MHz": 0.168}, "H6": {"Vzz_1e21_V_per_m2": 2.74, "asymmetry": 0.03, "isotope": "2H", "quadrupole_coupling_size_MHz": 0.189, "highest_NQR_line_MHz": 0.143}, "H7": {"Vzz_1e21_V_per_m2": 2.7, "asymmetry": 0.03, "isotope": "2H", "quadrupole_coupling_size_MHz": 0.187, "highest_NQR_line_MHz": 0.141}, "H8": {"Vzz_1e21_V_per_m2": 3.11, "asymmetry": 0.15, "isotope": "2H", "quadrupole_coupling_size_MHz": 0.215, "highest_NQR_line_MHz": 0.169}, "H9": {"Vzz_1e21_V_per_m2": 3.44, "asymmetry": 0.13, "isotope": "2H", "quadrupole_coupling_size_MHz": 0.237, "highest_NQR_line_MHz": 0.186}, "H10": {"Vzz_1e21_V_per_m2": 2.69, "asymmetry": 0.02, "isotope": "2H", "quadrupole_coupling_size_MHz": 0.186, "highest_NQR_line_MHz": 0.14}, "H11": {"Vzz_1e21_V_per_m2": 3.03, "asymmetry": 0.19, "isotope": "2H", "quadrupole_coupling_size_MHz": 0.209, "highest_NQR_line_MHz": 0.167}, "H12": {"Vzz_1e21_V_per_m2": 3.25, "asymmetry": 0.08, "isotope": "2H", "quadrupole_coupling_size_MHz": 0.225, "highest_NQR_line_MHz": 0.173}, "H13": {"Vzz_1e21_V_per_m2": 3.31, "asymmetry": 0.09, "isotope": "2H", "quadrupole_coupling_size_MHz": 0.229, "highest_NQR_line_MHz": 0.177}, "H14": {"Vzz_1e21_V_per_m2": 2.63, "asymmetry": 0.04, "isotope": "2H", "quadrupole_coupling_size_MHz": 0.181, "highest_NQR_line_MHz": 0.138}}}, "structure": {"cell": {"a": 4.94, "b": 18.733, "c": 6.021, "beta": 98.44}, "sites": [["Cu", "2a", 0.1844, 0.0039, 0.2435], ["C", "2a", 0.0317, 0.872, 0.0622], ["C", "2a", 0.079, 0.6184, 0.1214], ["C", "2a", 0.0669, 0.1276, 0.4948], ["C", "2a", 0.1532, 0.1351, 0.7492], ["C", "2a", 0.2013, 0.9056, 0.8975], ["C", "2a", 0.3146, 0.1424, 0.3761], ["C", "2a", 0.3368, 0.8516, 0.7636], ["C", "2a", 0.4862, 0.8866, 0.5899], ["O", "2a", 0.0237, 0.4146, 0.7818], ["O", "2a", 0.0559, 0.3104, 0.9597], ["O", "2a", 0.1629, 0.5559, 0.1126], ["O", "2a", 0.3872, 0.0926, 0.2498], ["O", "2a", 0.4379, 0.1997, 0.4035], ["O", "2a", 0.4808, 0.9525, 0.5593], ["N", "2a", 0.0489, 0.5563, 0.5701], ["N", "2a", 0.1851, 0.6725, 0.0188], ["N", "2a", 0.3773, 0.3422, 0.526], ["N", "2a", 0.39, 0.9573, 0.0236], ["H", "2a", 0.0867, 0.6685, 0.5599], ["H", "2a", 0.0905, 0.5297, 0.4307], ["H", "2a", 0.1098, 0.7231, 1.0225], ["H", "2a", 0.0548, 0.9374, 0.7835], ["H", "2a", 0.2359, 0.5628, 0.6661], ["H", "2a", 0.1814, 0.8154, 0.6782], ["H", "2a", 0.2306, 0.1891, 0.7836], ["H", "2a", 0.2487, 0.363, 0.627], ["H", "2a", 0.34, 0.6623, 0.9299], ["H", "2a", 0.3184, 0.0974, 0.8045], ["H", "2a", 0.3763, 0.2888, 0.4933], ["H", "2a", 0.4708, 0.9905, 0.9159], ["H", "2a", 0.4458, 0.4319, 0.8877], ["H", "2a", 0.4819, 0.8183, 0.8731]], "relaxed_in": "r²SCAN+rVV10", "starting_structure": "a measured one from the Crystallography Open Database"}, "ground_state": {"method": "r²SCAN+rVV10", "program": "dft", "energy_above_hull_meV_per_atom": 117, "magnetic_order": "ferromagnetic", "kind_of_order_is_decided_in_this_method": false}, "notes_on_the_results": {"notes": ["By Löwdin's projections, Cu's d orbitals hold 9.32 electrons, and dxy + dx²−y² − (dxz + dyz)/2 − dz² is −0.58, with z along the axis of Vzz. These counts move charge from anions to cations, so they compare only between sites with like neighbours, and to about 0.03 electron. A positive imbalance makes Vzz more positive, but uneven p orbitals, which aren't counted, often outweigh it.", "The remaining notes are on the crystal's structure and ground state.", "Its volume ends 5% smaller than in the measured structure from which it began. The calculation leaves out thermal and zero-point expansion.", "The magnetic order is undecided, since the lowest states are too close to rank with confidence."]}, "run_times": {"this_property": ["r²SCAN+rVV10 single point with electric field gradients (66 atoms, 84 k-points, spin-polarised): 2.0 min on 16 vCPUs (AMD EPYC).", "r²SCAN+rVV10 single point (66 atoms, 84 k-points, spin-polarised): 2.8 min on 16 vCPUs (AMD EPYC).", "Together these used 77 vCPU-minutes."]}}